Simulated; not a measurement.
{"film": "hydrogenated amorphous silicon carbide (SiC:H) with 42% H", "gas": "NH₃", "bond": "Si–C", "reaction": "Si–C + NH₃ → Si–NH₂ + H–C", "method": "Plane-wave PAW DFT in VASP 6.6.1, at Γ, in fixed periodic cells with one molecule and no spin. The learned potential PET-MAD, with D3(BJ), proposed paths from each bond's roomiest sides, chose the bonds that DFT repeats, and chose the optimiser's steps. r²SCAN+rVV10 converged every minimum and saddle on its own forces at 400 eV, and relaxed down both sides of each saddle. Vibrations, and the energies that an outcome or a doubt quotes, are also at those settings. The other energies are single points at those structures, at 600 eV and with harder PAW datasets for most non-metals, in r²SCAN+rVV10, r²SCAN, rev-vdW-DF2 and PBE0-D3(BJ), of which the last three may prefer other structures. The top and the products were also tried as a triplet and with opposed spins, in r²SCAN+rVV10.", "cells": "The film is modelled by 5 periodic cells, with no surface, which were chosen from 12 for a low energy and a wide gap. Each was built from chosen groups, with no dangling bond, by Wooten, Winer and Weaire's bond switching on our own rough springs, at a chosen 1.95 g/cm³, so its chemistry is assumed, and a deposited film has more defects. The learned potential PET-MAD-S 1.6 then relaxed each, with or without a brief anneal, and kept whichever of 70 or more local disturbances lowered it, and r²SCAN+rVV10 relaxed it to zero stress. This record uses 3 of them, with their atoms relaxed again in VASP.", "atoms_in_a_cell": {"Si": 40, "C": 44, "H": 60}, "check_against_measurements": "These reactions missed our check against the literature, which is thin, and covers only H₂O and H₂ at Si–O, Ge–O, Si–Si and Si–N. With zero-point energies, r²SCAN+rVV10's lowest energies of reaction were 0.5 to 1.6 eV under four measured enthalpies, in silica, a sodium silicate and amorphous silicon, with one sign right. That mean error of 1.1 eV, or 530% of their size, misses both our first mark of 35% and the looser 0.3 eV that replaced it. Looking afterwards, we found each measured value between our lowest and typical ones, so these quickly made cells' most strained bonds are probably weaker than those that such measurements see. Only two of three measured orders were right, as H₂ came out harder to free from silicon than from its nitride. Two barriers met their mark of 25% on average, which says little: H₂'s release from silicon was 36% too high, and SiO₂'s typical barrier for H₂O matched a value that a model only extrapolates from the growth of cracks.", "known_errors": "In 14 such reactions of small molecules, all four functionals put the top too low against CCSD(T), by 0.16 to 0.23 eV on average (12 to 18%). So their agreement doesn't bound the error, and a rate may be 10³ to 10⁴ times too high at 25 °C, though tunnelling would raise the true one. Their energies of reaction were 0.03 to 0.05 eV off (4 to 8%). At 26 bonds in films, none of them a sulphide or selenide, our second DFT code agreed in r²SCAN+rVV10 to about 0.01 eV (1 to 2%). So did a 2×2×2 mesh, but for In₂O₃ and silicon's Si–Si, where it was 0.05 to 0.08 eV higher (3 to 13%). The search can miss the molecule's lowest pose near a bond, which leaves a barrier too low. The rest is by the learned potential. In a cell twice as wide, tops moved by 0.05 eV on average (3%) and products by 0.08 eV (13%), mostly down. The choice of random bonds leaves a typical value unsure by about 0.2 eV (11% of a top, and 27% of an energy of reaction), and a lowest value depends on these cells' few most strained bonds. In eight cases of silicon's compounds with no metal, a search with twice the effort moved no lowest or median top or energy of reaction by over 0.07 eV (7% of their mean size).", "definitions": "The molecule H–Y splits across one of the film's bonds M–X, to give M–Y and X–H. Here M is Si, X is C, and Y is the molecule's N. Energies over the free gas include the strain of making room in a cell of fixed volume, which a surface would spare, and which can outweigh the bonds' own energies in a dense film or for a large molecule. The molecule reacts alone, inside the film. A second molecule, a surface, a charge or a radical can lower the barrier greatly. Other reactions, as where H goes to an atom that isn't bonded to M, weren't searched, and may be easier or end lower. These products too may lie lower once they have moved further apart. The top is the path's highest saddle, and the barrier counts from the lowest minimum found before it, which is usually the intact molecule near the bond or bound to M. Its way through the film to that minimum isn't included, and may be the slower step. The potential also proposed other forms of the molecule and of the products near the path's two ends, and the ways between those and the path weren't followed. The energy of reaction is that of the products' lowest form found. Where the film relaxed lower once the gas was taken away, energies count from that. Rates are for one bond, by harmonic transition-state theory, with no tunnelling or back reaction. Only the molecule, M, X and X's own H vibrate, none more softly than 60 cm⁻¹. A prefactor goes with the barrier as given, and so holds the zero-point term. The rate at 1 bar is the rate once there times the chance that a molecule is there, in equilibrium with an ideal gas, and free energies have each gas at 1 bar. The film needn't last at these temperatures.", "search": "The cells have 396 such bonds. The potential searched 24 at random, and 24 more whose tops or products were their cell's lowest in a quicker look at the rest. At the random ones it found a saddle at 18, other bonds reacting too or instead at 3, products that didn't last at 2 and the molecule falling apart once it was put there at 1. Those counts aren't DFT's. At each bond with a barrier the potential then tried eight more poses of the intact molecule, and any in which the film had moved far or settled was passed over. DFT relaxed the lowest if it looked likely to add at least 0.08 eV and a tenth to the barrier, beyond any lasting change of the film at the path's start. ", "summary_eV": {"the lowest top over the free gas": {"note": "Of the 5 bonds studied, the molecule falls apart with no barrier once it's put there at 1. The lowest start with no barrier lies about 0.8 eV over the free gas, in r²SCAN+rVV10."}, "the barrier at the bond with the lowest top": {"note": "Of the 5 bonds studied, the molecule falls apart with no barrier once it's put there at 1."}, "the lowest energy of reaction": {"r²SCAN+rVV10": -1.15, "r²SCAN": -0.91, "rev-vdW-DF2": -0.97, "PBE0-D3(BJ)": -1.1}, "a typical top over the free gas": {"r²SCAN+rVV10": 3.65, "r²SCAN": 3.93, "rev-vdW-DF2": 3.6, "PBE0-D3(BJ)": 3.65, "note": "It's over 3 bonds."}, "a typical barrier": {"r²SCAN+rVV10": 3.42, "r²SCAN": 3.45, "rev-vdW-DF2": 3.28, "PBE0-D3(BJ)": 3.46, "note": "It's over 3 bonds."}, "a typical energy of reaction": {"r²SCAN+rVV10": 1.8, "r²SCAN": 2.07, "rev-vdW-DF2": 1.85, "PBE0-D3(BJ)": 1.8, "note": "It's over 3 bonds."}}, "methods_agree_on": {"the sign of the lowest energy of reaction": true, "the sign of a typical energy of reaction": true, "the order of the bonds' tops": true, "the order of their energies of reaction": true}, "bonds": [{"cell": 2, "atoms_M_and_X": [2, 70], "chosen_for": "a low top and low products", "outcome": "The path has one saddle. The barrier counts from another minimum of the molecule's, which lies 0.05 eV under the path's start.", "over_the_free_gas_and_the_bare_film_eV": {"before the top": {"r²SCAN+rVV10": 0.02, "r²SCAN": 0.29, "rev-vdW-DF2": 0.15, "PBE0-D3(BJ)": 0.01}, "top": {"r²SCAN+rVV10": 0.99, "r²SCAN": 1.27, "rev-vdW-DF2": 1.05, "PBE0-D3(BJ)": 1.02}, "products": {"r²SCAN+rVV10": -1.15, "r²SCAN": -0.91, "rev-vdW-DF2": -0.97, "PBE0-D3(BJ)": -1.1}}, "barrier_eV": {"r²SCAN+rVV10": 0.97, "r²SCAN": 0.97, "rev-vdW-DF2": 0.9, "PBE0-D3(BJ)": 1.01}, "r²SCAN+rVV10": {"zero-point_energies_to_add_eV": {"before the top": 0.09, "top": 0.09, "products": 0.09}, "top's_imaginary_wavenumber_with_the_rest_of_the_film_held_per_cm": 173, "bare_film": {"M's_neighbours_Å": "H 1.47, C 1.89, C 1.90, C 1.91", "X's_neighbours_Å": "H 1.10, Si 1.89, Si 1.91, Si 1.96", "angles_at_X_from_M_degrees": [101, 103, 131], "distances_Å": {"M–X": 1.91}, "Bader_charges": {"M": 2.72, "X": -2.05}, "gap_at_Γ_eV": {"r²SCAN+rVV10": 3.07, "PBE0-D3(BJ)": 4.47}}, "before the top": {"distances_Å": {"M–X": 1.92, "M–Y": 3.75, "Y–H": 1.02, "X–H": 4.16}, "Bader_charges": {"M": 2.71, "X": -2.04, "Y": -1.2, "H": 0.4}, "Y's_neighbours_Å": "H 1.02, H 1.02, H 1.02", "gap_at_Γ_eV": {"r²SCAN+rVV10": 3.1, "PBE0-D3(BJ)": 4.47}}, "top": {"distances_Å": {"M–X": 2.89, "M–Y": 1.94, "Y–H": 1.03, "X–H": 2.21}, "Bader_charges": {"M": 2.68, "X": -1.83, "Y": -1.43, "H": 0.51}, "gap_at_Γ_eV": {"r²SCAN+rVV10": 2.79, "PBE0-D3(BJ)": 4.16}}, "products": {"distances_Å": {"M–X": 3.55, "M–Y": 1.72, "Y–H": 2.63, "X–H": 1.09}, "Bader_charges": {"M": 2.83, "X": -1.42, "Y": -1.62, "H": 0.0}, "Y's_neighbours_Å": "H 1.01, H 1.01, Si 1.72", "gap_at_Γ_eV": {"r²SCAN+rVV10": 3.09, "PBE0-D3(BJ)": 4.47}}, "atoms_about_M_at_the_top_Å": "Si(M) 0.00 0.00 0.00; H -0.48 0.85 1.11; C -1.54 -0.79 -0.62; C 0.96 -1.39 0.86; N(Y) 0.00 1.50 -1.23; H -1.94 -1.26 0.29; H 1.97 0.80 1.11; H 0.80 -2.28 0.24; H -2.29 -0.04 -0.90; H -0.84 1.49 -1.81; H(H) 0.83 1.46 -1.84; H 0.04 2.40 -0.74; H 2.04 -1.22 0.90; H 1.03 2.28 1.11; H -1.19 -0.99 2.39; C(X) 2.38 -0.10 -1.64; Si 0.20 -1.52 2.56; H 2.07 0.53 -2.49; H 0.24 0.09 -3.56; Si 2.10 -1.81 -2.26; H -1.68 3.49 -1.08; H 1.87 3.44 -1.10; Si 4.14 0.41 -1.41; C 0.22 0.56 -4.55; H 0.29 3.83 -2.61; Si 3.20 3.21 -1.72; C 2.56 2.75 -3.61", "rates": {"25 °C": {"log10_prefactor_per_s": 12.7, "log10_rate_once_there_per_s": -3.7, "log10_rate_at_1_bar_per_s": -12.9, "its_range_over_the_methods": [-17.6, -12.9], "free_energy_of_reaction_eV": -0.6}, "400 °C": {"log10_prefactor_per_s": 12.6, "log10_rate_once_there_per_s": 5.4, "log10_rate_at_1_bar_per_s": -2.8, "its_range_over_the_methods": [-4.9, -2.8], "free_energy_of_reaction_eV": 0.0}, "900 °C": {"log10_prefactor_per_s": 12.6, "log10_rate_once_there_per_s": 8.5, "log10_rate_at_1_bar_per_s": 0.8, "its_range_over_the_methods": [-0.4, 0.8], "free_energy_of_reaction_eV": 0.75}}}}, {"cell": 2, "atoms_M_and_X": [16, 63], "chosen_for": "being typical", "outcome": "The path has one saddle. The barrier counts from another minimum of the molecule's, which lies 0.90 eV under the path's start.", "over_the_free_gas_and_the_bare_film_eV": {"before the top": {"r²SCAN+rVV10": 1.08, "r²SCAN": 1.35, "rev-vdW-DF2": 1.18, "PBE0-D3(BJ)": 0.98}, "top": {"r²SCAN+rVV10": 3.84, "r²SCAN": 4.13, "rev-vdW-DF2": 3.8, "PBE0-D3(BJ)": 3.88}, "products": {"r²SCAN+rVV10": 2.45, "r²SCAN": 2.73, "rev-vdW-DF2": 2.48, "PBE0-D3(BJ)": 2.46}}, "barrier_eV": {"r²SCAN+rVV10": 2.76, "r²SCAN": 2.78, "rev-vdW-DF2": 2.61, "PBE0-D3(BJ)": 2.89}, "r²SCAN+rVV10": {"zero-point_energies_to_add_eV": {"before the top": 0.12, "top": 0.0, "products": 0.19}, "top's_imaginary_wavenumber_with_the_rest_of_the_film_held_per_cm": 1226, "bare_film": {"M's_neighbours_Å": "C 1.87, C 1.89, C 1.91, C 1.93", "X's_neighbours_Å": "H 1.10, Si 1.85, Si 1.87, Si 1.91", "angles_at_X_from_M_degrees": [107, 111, 115], "distances_Å": {"M–X": 1.91}, "Bader_charges": {"M": 2.74, "X": -2.11}, "gap_at_Γ_eV": {"r²SCAN+rVV10": 3.07, "PBE0-D3(BJ)": 4.47}}, "before the top": {"distances_Å": {"M–X": 1.91, "M–Y": 4.17, "Y–H": 1.02, "X–H": 5.68}, "Bader_charges": {"M": 2.74, "X": -2.09, "Y": -1.21, "H": 0.41}, "Y's_neighbours_Å": "H 1.02, H 1.02, H 1.02", "gap_at_Γ_eV": {"r²SCAN+rVV10": 3.09, "PBE0-D3(BJ)": 4.48}}, "top": {"distances_Å": {"M–X": 2.62, "M–Y": 1.85, "Y–H": 1.22, "X–H": 1.39}, "Bader_charges": {"M": 2.71, "X": -1.89, "Y": -1.49, "H": 0.41}, "gap_at_Γ_eV": {"r²SCAN+rVV10": 3.0, "PBE0-D3(BJ)": 4.41}}, "products": {"distances_Å": {"M–X": 3.09, "M–Y": 1.85, "Y–H": 2.06, "X–H": 1.08}, "Bader_charges": {"M": 2.74, "X": -1.39, "Y": -1.66, "H": -0.06}, "Y's_neighbours_Å": "H 1.01, H 1.02, Si 1.85, Si 1.94", "other_bonds_changed": {"made": {"Si–N(Y)": 1}}, "gap_at_Γ_eV": {"r²SCAN+rVV10": 3.1, "PBE0-D3(BJ)": 4.49}}, "atoms_about_M_at_the_top_Å": "Si(M) 0.00 0.00 0.00; N(Y) 0.50 -0.10 -1.78; C -1.70 0.53 -0.62; C 0.91 -1.66 0.30; C -0.04 0.98 1.73; H(H) 1.52 0.37 -1.30; H 0.34 -1.05 -2.12; H -2.00 -0.15 -1.42; H 0.12 0.55 -2.45; C(X) 2.24 1.26 -0.50; Si -1.31 2.27 -1.42; Si 1.74 -1.43 1.97; Si 1.67 2.89 0.06; Si 2.55 -1.96 -0.91; H 2.72 1.50 -1.46; C 2.70 0.16 2.18; Si 3.51 0.66 0.65; H -1.34 -0.47 -3.44; H 0.60 2.22 -3.01; H 2.81 -0.24 -2.62; H 1.70 -1.45 -3.22; C -0.49 2.32 -3.15; C 2.64 -1.32 -2.69; H -0.80 1.43 -3.73; C 4.10 -1.00 -0.08; H 1.51 0.39 -4.44; C 3.00 3.95 -0.76; H 4.92 2.07 -1.33", "rates": {"25 °C": {"log10_prefactor_per_s": 14.5, "log10_rate_once_there_per_s": -32.1, "log10_rate_at_1_bar_per_s": -60.0, "its_range_over_the_methods": [-64.9, -59.4], "free_energy_of_reaction_eV": 3.11}, "400 °C": {"log10_prefactor_per_s": 13.3, "log10_rate_once_there_per_s": -7.3, "log10_rate_at_1_bar_per_s": -24.1, "its_range_over_the_methods": [-26.2, -23.8], "free_energy_of_reaction_eV": 3.8}, "900 °C": {"log10_prefactor_per_s": 13.0, "log10_rate_once_there_per_s": 1.1, "log10_rate_at_1_bar_per_s": -11.7, "its_range_over_the_methods": [-12.9, -11.5], "free_energy_of_reaction_eV": 4.68}}}}, {"cell": 2, "atoms_M_and_X": [27, 80], "chosen_for": "being typical", "outcome": "The path has one saddle. The barrier counts from another minimum of the molecule's, which lies 0.62 eV under the path's start.", "over_the_free_gas_and_the_bare_film_eV": {"before the top": {"r²SCAN+rVV10": -0.04, "r²SCAN": 0.23, "rev-vdW-DF2": 0.08, "PBE0-D3(BJ)": -0.04}, "top": {"r²SCAN+rVV10": 3.62, "r²SCAN": 3.91, "rev-vdW-DF2": 3.58, "PBE0-D3(BJ)": 3.61}, "products": {"r²SCAN+rVV10": 1.72, "r²SCAN": 1.99, "rev-vdW-DF2": 1.77, "PBE0-D3(BJ)": 1.73}}, "barrier_eV": {"r²SCAN+rVV10": 3.66, "r²SCAN": 3.67, "rev-vdW-DF2": 3.5, "PBE0-D3(BJ)": 3.64}, "r²SCAN+rVV10": {"zero-point_energies_to_add_eV": {"before the top": 0.1, "top": 0.03, "products": 0.15}, "top's_imaginary_wavenumber_with_the_rest_of_the_film_held_per_cm": 478, "bare_film": {"M's_neighbours_Å": "C 1.85, C 1.90, C 1.90, C 1.92", "X's_neighbours_Å": "H 1.10, H 1.10, Si 1.89, Si 1.90", "angles_at_X_from_M_degrees": [106, 108, 109], "distances_Å": {"M–X": 1.9}, "Bader_charges": {"M": 2.76, "X": -1.39}, "gap_at_Γ_eV": {"r²SCAN+rVV10": 3.07, "PBE0-D3(BJ)": 4.47}}, "before the top": {"distances_Å": {"M–X": 1.9, "M–Y": 5.65, "Y–H": 1.02, "X–H": 6.37}, "Bader_charges": {"M": 2.76, "X": -1.38, "Y": -1.19, "H": 0.4}, "Y's_neighbours_Å": "H 1.02, H 1.02, H 1.02", "gap_at_Γ_eV": {"r²SCAN+rVV10": 3.05, "PBE0-D3(BJ)": 4.46}}, "top": {"distances_Å": {"M–X": 2.87, "M–Y": 1.89, "Y–H": 1.07, "X–H": 1.69}, "Bader_charges": {"M": 2.66, "X": -1.18, "Y": -1.46, "H": 0.48}, "gap_at_Γ_eV": {"r²SCAN+rVV10": 2.48, "PBE0-D3(BJ)": 3.9}}, "products": {"distances_Å": {"M–X": 3.64, "M–Y": 1.71, "Y–H": 2.44, "X–H": 1.09}, "Bader_charges": {"M": 2.8, "X": -0.67, "Y": -1.58, "H": -0.01}, "Y's_neighbours_Å": "H 1.01, H 1.02, Si 1.71", "gap_at_Γ_eV": {"r²SCAN+rVV10": 3.06, "PBE0-D3(BJ)": 4.46}}, "atoms_about_M_at_the_top_Å": "Si(M) 0.00 0.00 0.00; C 1.02 0.71 -1.42; N(Y) -1.12 1.49 0.32; C -1.62 -0.88 -0.52; C 1.17 -1.41 0.70; H(H) -0.44 2.12 0.84; H -1.79 1.25 1.05; H -2.30 -0.71 0.31; H -1.64 1.80 -0.51; H -2.05 -0.38 -1.40; H 0.62 0.80 2.45; Si 0.25 -0.40 -2.75; C(X) 0.63 1.84 2.12; Si -1.16 -2.62 -0.75; Si 1.06 2.55 -1.73; C 3.08 0.87 0.85; Si 2.11 2.46 1.36; H -0.34 3.06 -1.72; H -0.04 2.45 2.73; H -3.34 1.12 -1.08; H -3.36 1.81 0.92; H -0.11 4.01 0.81; H 2.13 1.55 3.64; H -2.76 3.42 1.29; C -3.67 2.83 1.15; C 0.35 5.00 0.87", "rates": {"25 °C": {"log10_prefactor_per_s": 13.5, "log10_rate_once_there_per_s": -48.3, "log10_rate_at_1_bar_per_s": -56.6, "its_range_over_the_methods": [-61.5, -55.9], "free_energy_of_reaction_eV": 2.33}, "400 °C": {"log10_prefactor_per_s": 12.8, "log10_rate_once_there_per_s": -14.6, "log10_rate_at_1_bar_per_s": -22.4, "its_range_over_the_methods": [-24.5, -22.1], "free_energy_of_reaction_eV": 2.96}, "900 °C": {"log10_prefactor_per_s": 12.6, "log10_rate_once_there_per_s": -3.1, "log10_rate_at_1_bar_per_s": -10.5, "its_range_over_the_methods": [-11.8, -10.4], "free_energy_of_reaction_eV": 3.77}}}}, {"cell": 2, "atoms_M_and_X": [39, 50], "chosen_for": "a low top", "outcome": "Once put beside the bond, the molecule falls apart with no barrier. It was let go from a structure that the potential had relaxed with the molecule held together, which is no minimum, and which r²SCAN+rVV10 at 400 eV puts about 0.8 eV over the free gas.", "over_the_free_gas_and_the_bare_film_eV": {"products": {"r²SCAN+rVV10": -0.48, "r²SCAN": -0.23, "rev-vdW-DF2": -0.28, "PBE0-D3(BJ)": -0.61}}, "r²SCAN+rVV10": {"zero-point_energies_to_add_eV": {"products": 0.08}, "bare_film": {"M's_neighbours_Å": "H 1.49, C 1.88, C 1.91, C 1.92", "X's_neighbours_Å": "Si 1.90, Si 1.92, Si 1.93, Si 1.96", "angles_at_X_from_M_degrees": [82, 110, 130], "distances_Å": {"M–X": 1.92}, "Bader_charges": {"M": 2.71, "X": -2.68}, "gap_at_Γ_eV": {"r²SCAN+rVV10": 3.07, "PBE0-D3(BJ)": 4.47}}, "products": {"distances_Å": {"M–X": 3.23, "M–Y": 1.74, "Y–H": 1.95, "X–H": 1.1}, "Bader_charges": {"M": 2.84, "X": -2.15, "Y": -1.59, "H": 0.14}, "Y's_neighbours_Å": "H 1.01, H 1.02, Si 1.74", "gap_at_Γ_eV": {"r²SCAN+rVV10": 3.13, "PBE0-D3(BJ)": 4.51}}, "atoms_about_M_in_the_products_Å": "Si(M) 0.00 0.00 0.00; H -1.11 0.18 0.94; N(Y) 0.92 1.48 -0.07; C -0.86 -0.53 -1.56; C 1.23 -1.29 0.61; H 1.61 1.57 0.67; H 0.41 2.36 -0.13; H(H) 1.88 0.53 -1.47; H 2.24 -0.87 0.53; H 1.07 -1.44 1.68; H -0.79 -1.18 2.11; H -0.82 1.91 1.57; Si 0.39 -0.59 -3.00; C(X) 2.13 0.05 -2.43; H -0.90 2.87 -1.52; Si 3.17 -1.49 -2.16; H 2.93 2.84 -1.05; Si 3.22 1.45 -3.10; C 3.47 2.94 -2.01; H 3.76 -1.75 -3.49; H 2.69 1.98 -4.37; H 5.02 -0.03 -2.61; H 2.58 0.15 -5.30", "rates": {"25 °C": {"free_energy_of_reaction_eV": 0.06}, "400 °C": {"free_energy_of_reaction_eV": 0.67}, "900 °C": {"free_energy_of_reaction_eV": 1.44}}}}, {"cell": 3, "atoms_M_and_X": [35, 81], "chosen_for": "being typical", "outcome": "The path has one saddle. The barrier counts from another minimum of the molecule's, which lies 0.04 eV under the path's start.", "over_the_free_gas_and_the_bare_film_eV": {"before the top": {"r²SCAN+rVV10": -0.37, "r²SCAN": -0.13, "rev-vdW-DF2": -0.3, "PBE0-D3(BJ)": -0.37}, "top": {"r²SCAN+rVV10": 3.48, "r²SCAN": 3.76, "rev-vdW-DF2": 3.42, "PBE0-D3(BJ)": 3.46}, "products": {"r²SCAN+rVV10": 1.23, "r²SCAN": 1.49, "rev-vdW-DF2": 1.31, "PBE0-D3(BJ)": 1.22}}, "barrier_eV": {"r²SCAN+rVV10": 3.85, "r²SCAN": 3.89, "rev-vdW-DF2": 3.73, "PBE0-D3(BJ)": 3.83}, "r²SCAN+rVV10": {"zero-point_energies_to_add_eV": {"before the top": 0.05, "top": 0.08, "products": 0.14}, "top's_imaginary_wavenumber_with_the_rest_of_the_film_held_per_cm": 190, "bare_film": {"M's_neighbours_Å": "C 1.88, C 1.91, C 1.91, C 1.93", "X's_neighbours_Å": "H 1.10, H 1.10, Si 1.86, Si 1.88", "angles_at_X_from_M_degrees": [107, 108, 111], "distances_Å": {"M–X": 1.88}, "Bader_charges": {"M": 2.72, "X": -1.46}, "gap_at_Γ_eV": {"r²SCAN+rVV10": 2.92, "PBE0-D3(BJ)": 4.32}}, "before the top": {"distances_Å": {"M–X": 1.88, "M–Y": 5.02, "Y–H": 1.02, "X–H": 3.09}, "Bader_charges": {"M": 2.72, "X": -1.42, "Y": -1.19, "H": 0.41}, "Y's_neighbours_Å": "H 1.02, H 1.02, H 1.02", "gap_at_Γ_eV": {"r²SCAN+rVV10": 2.93, "PBE0-D3(BJ)": 4.33}}, "top": {"distances_Å": {"M–X": 3.02, "M–Y": 1.9, "Y–H": 1.02, "X–H": 2.06}, "Bader_charges": {"M": 2.72, "X": -1.12, "Y": -1.43, "H": 0.49}, "gap_at_Γ_eV": {"r²SCAN+rVV10": 1.94, "PBE0-D3(BJ)": 3.3}}, "products": {"distances_Å": {"M–X": 3.28, "M–Y": 1.73, "Y–H": 2.52, "X–H": 1.09}, "Bader_charges": {"M": 2.82, "X": -0.71, "Y": -1.55, "H": 0.0}, "Y's_neighbours_Å": "H 1.01, H 1.02, Si 1.73", "gap_at_Γ_eV": {"r²SCAN+rVV10": 2.97, "PBE0-D3(BJ)": 4.38}}, "atoms_about_M_at_the_top_Å": "Si(M) 0.00 0.00 0.00; C -0.78 1.12 1.28; C -0.69 -1.74 0.01; N(Y) 1.51 0.00 1.15; C -0.20 0.99 -1.65; H -0.25 2.07 1.14; H 1.85 0.97 1.18; H -1.80 1.30 0.95; H -1.20 1.43 -1.54; H(H) 2.29 -0.52 0.75; H 1.29 -0.28 2.12; H 0.49 1.83 -1.62; H 2.24 1.13 -1.25; C(X) 2.80 0.22 -1.11; Si 2.43 -1.30 -1.91; H 3.59 0.34 -0.37; C 1.58 -0.68 -3.52; H 3.35 -1.24 2.14; H 2.87 2.59 -2.46; Si 3.11 -2.69 2.35; H 5.26 0.02 -1.08", "rates": {"25 °C": {"log10_prefactor_per_s": 10.9, "log10_rate_once_there_per_s": -54.1, "log10_rate_at_1_bar_per_s": -55.0, "its_range_over_the_methods": [-59.6, -54.0], "free_energy_of_reaction_eV": 1.84}, "400 °C": {"log10_prefactor_per_s": 11.0, "log10_rate_once_there_per_s": -17.9, "log10_rate_at_1_bar_per_s": -21.5, "its_range_over_the_methods": [-23.5, -21.0], "free_energy_of_reaction_eV": 2.47}, "900 °C": {"log10_prefactor_per_s": 10.9, "log10_rate_once_there_per_s": -5.6, "log10_rate_at_1_bar_per_s": -9.9, "its_range_over_the_methods": [-11.1, -9.7], "free_energy_of_reaction_eV": 3.28}}}}], "run_times": ["r²SCAN+rVV10 relaxation of the film alone, in VASP, 3 runs (144 atoms): 176 to 213 s each on 16 vCPUs (AMD EPYC, Intel Xeon).", "a search for the reaction's paths with the learned potential PET-MAD and D3(BJ), 3 runs (148 atoms): 6,795 to 9,565 s each on 8 vCPUs (AMD EPYC).", "r²SCAN+rVV10 search for the saddle and its two sides, in VASP, with the learned potential PET-MAD choosing the steps, 5 runs (148 atoms): 858 to 7,416 s each on 16 vCPUs (AMD EPYC, Intel Xeon).", "r²SCAN+rVV10 relaxation of the products, in VASP, with the learned potential PET-MAD choosing the steps, 5 runs (148 atoms): 199 to 290 s each on 16 vCPUs (AMD EPYC, Intel Xeon).", "r²SCAN+rVV10 relaxation of the film once the gas is taken out, in VASP, with the learned potential PET-MAD choosing the steps, 5 runs (144 atoms): 259 to 535 s each on 16 vCPUs (AMD EPYC, Intel Xeon).", "a search for the molecule's other poses with the learned potential PET-MAD and D3(BJ), 4 runs (148 atoms): 89 to 129 s each on 4 vCPUs (AMD EPYC).", "single points in r²SCAN+rVV10, then rev-vdW-DF2, then r²SCAN, then PBE0-D3(BJ), in VASP, 16 runs (4 to 148 atoms): 165 to 1,896 s each on 16 vCPUs (AMD EPYC, Intel Xeon).", "r²SCAN+rVV10 vibrations of the reacting atoms, by finite differences, in VASP, 18 runs (144 to 148 atoms): 582 to 2,689 s each on 16 vCPUs (AMD EPYC, Intel Xeon).", "r²SCAN+rVV10 single points with no spin, opposed spins and as a triplet, in VASP, 9 runs (148 atoms): 374 to 607 s each on 16 vCPUs (AMD EPYC, Intel Xeon).", "r²SCAN+rVV10 relaxation of the intact molecule, in VASP, with the learned potential PET-MAD choosing the steps (148 atoms): 153 s on 16 vCPUs (AMD EPYC).", "r²SCAN+rVV10 relaxation and vibrations of the free gas, in VASP (4 atoms): 650 s on 16 vCPUs (Intel Xeon)."]}